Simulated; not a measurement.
{"formula": "CsVS3", "space_group": "P-1", "property": "band gap", "method": {"name": "HSE06, without phonons or spin–orbit coupling", "program": "dft", "known_error": "In our tests on 44 magnetic insulators of 3d metals, HSE06 missed the measured gap, mostly an edge of absorption, by 0.7 eV on average, and was usually too wide."}, "notes": ["Whether the gap is direct is judged in the zone of the magnetic cell, which is twice as large as the crystal's primitive cell and folds its bands.", "HSE06 can open a false gap in a magnetic chalcogenide, pnictide or intermetallic compound of V, Cr, Fe, Co or Ni that is really a metal, or make a real gap far too wide: in one of our tests three times the measured one.", "The remaining notes are on the crystal's structure and ground state.", "r²SCAN+rVV10 can choose the wrong magnetic order, or give one to a crystal that really has none."], "caution": "The crystal's structure or ground state is in some doubt; see the notes after the results.", "values": {"band_gap_eV": 1.59, "gap_type": "direct", "least_direct_gap_eV": 1.59}, "structure": {"cell": {"a": 5.951, "b": 7.106, "c": 7.898, "alpha": 119.55, "beta": 92.06, "gamma": 108.02}, "sites": [["Cs", "2i", 0.2911, 0.294, 0.1401], ["V", "2i", 0.2237, 0.937, 0.5038], ["S", "2i", 0.1624, 0.6516, 0.5833], ["S", "2i", 0.1658, 0.2654, 0.6911], ["S", "2i", 0.4012, 0.905, 0.2566]], "relaxed_in": "r²SCAN+rVV10", "starting_structure": "a calculated one from the Alexandria database"}, "ground_state": {"method": "r²SCAN+rVV10", "program": "dft", "energy_above_hull_meV_per_atom": 13, "band_gap_eV": 0.55, "magnetic_order": "antiferromagnetic"}, "notes_on_the_results": {"notes": ["HSE06 was started in more than one way, since it can stay in whichever state of an open shell it begins with.", "The run that is given began from a filling of the orbitals that a search in PBEsol+U had found, with a U on the d or f orbitals in its semilocal first stage alone.", "It ends 2.9 meV per atom below the state that HSE06 reaches from r²SCAN+rVV10's moments alone, on the same structure.", "Its orbitals have less symmetry than the structure, which wasn't relaxed in that state.", "A distortion would probably widen the gap, and an edge may lie at only some of the k-points that the structure makes equivalent.", "The remaining notes are on the crystal's structure and ground state.", "The crystal's relaxation moved far from the starting structure."]}, "run_times": {"this_property": ["HSE06 single point with band energies (20 atoms, 18 k-points, bands at 7 k-points, spin-polarised): 48 s on 32 vCPUs (Intel Xeon).", "PBEsol+U single point (20 atoms, 6 k-points, spin-polarised): 13 s on 4 vCPUs (Intel Xeon).", "PBEsol+U single point (20 atoms, 6 k-points, spin-polarised): 4 s on 16 vCPUs (AMD EPYC).", "PBEsol+U search for the lowest filling of the orbitals (20 atoms, 6 k-points, spin-polarised, light settings): 2.9 min on 4 vCPUs (Intel Xeon).", "HSE06 single point with band energies (20 atoms, 18 k-points, bands at 7 k-points, spin-polarised): 9.9 min on 32 vCPUs (Intel Xeon).", "Together these used 5.9 vCPU-hours."]}}